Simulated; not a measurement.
{"subject": "A step of wet etching: the Si–N bond of Si(NHSiH₃)(OH)₂–NHSiH₃, attacked in water by two HF, with 3 further water molecules", "context": "The cluster is a free molecule that stands for one site of silicon nitride, with no lattice to hold it. The etchant is met in concentrated HF. Clusters and etchants are crossed systematically, so this needn't be a workable etch, and one step's rate isn't a film's etch rate.", "cluster_smiles": "O[Si:1](O)(N[SiH3])[NH:2][SiH3]", "etchant_smiles": "[FH:3].F", "numbered_atoms": "1 is the centre, 2 leaves it, and 3 or an atom like it attacks. Protons on N, O, S and halogens are free to move, so the names are of the starting forms.", "total_charge": 0, "method": {"search": "A learned potential (OrbMol-v2), with a correction for the solvent that we fitted to DFT, searched at random for the complexes, intermediates and saddles, with protons passing directly or by way of the other molecules. It kept only paths on which the named etchant breaks the named bond, though a water may bind the centre too, and which leave the cluster's other bonds whole. So an attack by another of the molecules, on another bond or on a capping group may be faster. Most of that search ran on a quicker network that we taught to copy the potential, which then refined the lowest. All structures are closed shells, so no path by way of radicals, or of the solid's own electrons and holes, was searched.", "structures_and_vibrations": "B3LYP-D4 in PySCF, in a C-PCM continuum of water with SMD's radii (but at least 2 Å for metals), then converged the lowest candidates, followed each saddle downhill to both its ends by relaxations in short steps, and gave the vibrations, by differences of its forces. Its basis is def2-SVP on H to F, and def2-TZVP on heavier atoms without the main groups' f functions, with diffuse functions on N, chalcogens and halogens. Every structure, vibration and energy here is from DFT or beyond. ", "energies": "Final energies are single points by PySCF, in the def2-TZVPD basis with density fitting, in SMD's continuum of water at 25 °C, with SMD18's radii for Br and I and at least 2 Å for each metal. Elements past Kr have def2's scalar-relativistic core potentials, and there is no other relativity, no spin–orbit coupling and no counterpoise correction. The second continuum is C-PCM, with 1.2 times the van der Waals radii (1.32 Å for H, and at least 2.4 Å for metals) and no surface tensions. The values in a vacuum are on the same structures. There most ions with two or more negative charges don't bind their last electrons, which only the basis holds in. CCSD(T) is a composite estimate of its basis limit in a vacuum, with ωB97M-V's solvation energy added: Hartree–Fock in quadruple zeta, MP2's correlation extrapolated from triple and quadruple zeta (both by PySCF), and Psi4's DLPNO-CCSD(T) less its local MP2 in triple zeta, with its normal cut-offs, but for a tight one on pairs and looser ones on triples. The bases are jun-cc-pV(n+d)Z for H, B to F and Al to Cl, cc-pwCVnZ for the d block, and aug-cc-pwCVnZ less its highest diffuse shell for the heavier p block, with core potentials from Cu on. The d block's outer cores and the heavier p block's d shells are correlated, and other cores are frozen. On 14 small reactions of ours, the local approximation was 0.014 eV (0.6% of their mean size) from canonical CCSD(T) on average, and at most 0.04 eV (3%), and bound every complex a little too weakly.", "charges_and_bond_orders": "Charges, Wiberg's bond orders (both in intrinsic atomic orbitals) and frontier levels are ωB97M-V's in SMD. Atoms are numbered by their lines in that point's own structure, and angles are in degrees.", "free_energies": "A free energy adds to each method's energy the zero-point and thermal terms of a rigid rotor and harmonic oscillator, with Grimme's free-rotor entropy for soft modes, at 1 mol/L. Each state is the lowest arrangement that was found for it, with no symmetry number or entropy of conformers, so values are for one bond. Changes of conformer and of hydrogen bonds, the moves of protons away from an intermediate's centre or within the reactants' and products' complexes, and a metal's uptake of water are all taken to be fast.", "barriers_and_rates": "The barrier is the largest rise in free energy along the path, from the separate reactants, their complex, or any intermediate that is reached before that rise's top. B3LYP-D4, with estimated thermal terms, judges which minima off the path are so reached. But where such a minimum seemed deep enough to raise the barrier, and its way in lay within about 30 kJ/mol of that top, ωB97M-V at 25 °C settles it for all methods. Every method's barrier is along the path that is lowest by ωB97M-V, which needn't be its own lowest. Rates are Eyring's, with no tunnelling or recrossing. The continuum is that of pure water at 25 °C at every temperature, which is a rough stand-in for a hot or concentrated bath, and its own entropy is counted in the energy. Bringing molecules together costs a gas's entropy here, so a barrier from the separate reactants probably grows too fast with temperature, by roughly 15 kJ/mol in 100 K, and these rates give no reliable activation energy."}, "known_errors": "These calculations missed their check against measurements, in every method. On 31 measured rates of molecules in water, ωB97M-V's barriers are 13 kJ/mol (17%) off on average, which is over a hundredfold in rate. It orders 49 of 53 clearly different pairs of molecules' rates rightly, but its differences are about as far off as the measured ones are large. Against 19 etch rates of Si, Ge and their compounds, each taken as one site's barrier, it's 27 kJ/mol (30%) off, and orders only 16 of 21 clear pairs rightly, so it doesn't predict selectivities. Its 22 activation energies are 30 kJ/mol (51%) too low on average. No molecule tested an oxidation, fluoride's attack on Si, or any bond of Si or Ge but Si–O, and nothing tested HfO₂, ZrO₂, a low-k film or any III–V compound but AlN. For Si–N bonds, ωB97M-V's barriers are 38 kJ/mol (40%) too low on average against six etch rates of silicon nitride, and they wrongly make it faster than silica in dilute HF. In our own tests, three new searches in place of the one, with an earlier and less thorough way of following them up, moved 102 barriers by 4 kJ/mol (6%) on average, 13 of them by over 10, and by at most 26. Converging and vibrating the structures again in a triple-zeta basis on every atom moved 21 smaller cases' barriers by 1.2 kJ/mol (1.4%) on average, and by at most 4. The forces leave out the grid's response. Adding it, on a finer grid, moved 34 structures' free energies by 0.3 kJ/mol on average (0.4% of a typical barrier), and by at most 3.", "separate_reactants": {"about": "The zero of every level is the cluster alone at 1 mol/L, and the etchant together with its waters at 1 mol/L, each in the continuum. That leaves out the coming together of HF and HF from a dilute bath, whose free energy is +4 kJ/mol by ωB97M-V at 1 mol/L, from three waters round each.", "cluster": {"centre": "Si2", "centre's_charge": 1.86, "centre's_neighbours": [{"atoms": "Si2–N6", "group": "NH(Si), which leaves", "length_ang": 1.708, "bond_order": 0.78, "charge": -1.21, "hydrogen_bonds_accepted": 0}, {"atoms": "Si2–O1", "group": "OH", "length_ang": 1.65, "bond_order": 0.75, "charge": -0.91, "hydrogen_bonds_accepted": 0, "angle_from_the_leaving_atom": 104}, {"atoms": "Si2–O3", "group": "OH", "length_ang": 1.652, "bond_order": 0.73, "charge": -0.91, "hydrogen_bonds_accepted": 0, "angle_from_the_leaving_atom": 115}, {"atoms": "Si2–N4", "group": "NH(Si)", "length_ang": 1.708, "bond_order": 0.77, "charge": -1.21, "hydrogen_bonds_accepted": 0, "angle_from_the_leaving_atom": 110}], "highest_filled_eV": -9.76, "lowest_empty_eV": 0.717}, "etchant_with_its_waters": {"molecules": "2 HF + 3 H₂O", "highest_filled_eV": -11.835}}, "mechanism": "associative: the centre takes a new group, and the bond breaks afterwards", "lowest_path_found": [{"point": "the reactants' complex", "molecules": "Si₃H₁₁N₂O₂⁺ + HF₂⁻ + 3 H₂O", "free_energy_at_25_C_kJ_per_mol": {"ωB97M-V": 18.0, "PBE0-D3(BJ)": 11.5, "r²SCAN-D4": 11.8, "LC-ωPBE-D3(BJ)": 15.8, "ωB97M-V in C-PCM": 21.5}, "energy_without_thermal_terms_by_ωB97M-V_kJ_per_mol": -50.0, "centre": "Si2", "centre's_charge": 1.87, "centre's_neighbours": [{"atoms": "Si2–N6", "group": "NH₂(Si), which leaves", "length_ang": 1.835, "bond_order": 0.54, "charge": -0.99, "hydrogen_bonds_accepted": 0}, {"atoms": "Si2–O1", "group": "OH", "length_ang": 1.615, "bond_order": 0.82, "charge": -0.92, "hydrogen_bonds_accepted": 0, "angle_from_the_leaving_atom": 105}, {"atoms": "Si2–O3", "group": "OH", "length_ang": 1.613, "bond_order": 0.83, "charge": -0.92, "hydrogen_bonds_accepted": 0, "angle_from_the_leaving_atom": 107}, {"atoms": "Si2–N4", "group": "NH(Si)", "length_ang": 1.695, "bond_order": 0.8, "charge": -1.2, "hydrogen_bonds_accepted": 0, "angle_from_the_leaving_atom": 108}]}, {"point": "saddle 1", "what": "Between the two ends of its descents, Si2–F8 forms.", "unstable_mode_per_cm": "140i", "that_mode_mostly_changes": ["Si2–F8"], "free_energy_at_25_C_kJ_per_mol": {"ωB97M-V": 43.5, "PBE0-D3(BJ)": 49.1, "r²SCAN-D4": 46.2, "LC-ωPBE-D3(BJ)": 46.7, "ωB97M-V in C-PCM": 43.8}, "energy_without_thermal_terms_by_ωB97M-V_kJ_per_mol": -29.2, "centre": "Si2", "centre's_charge": 1.85, "centre's_neighbours": [{"atoms": "Si2–N6", "group": "NH(Si), which leaves", "length_ang": 1.697, "bond_order": 0.81, "charge": -1.18, "hydrogen_bonds_accepted": 0}, {"atoms": "Si2–O1", "group": "OH", "length_ang": 1.645, "bond_order": 0.73, "charge": -0.93, "hydrogen_bonds_accepted": 0, "angle_from_the_leaving_atom": 100}, {"atoms": "Si2–O3", "group": "OH", "length_ang": 1.648, "bond_order": 0.75, "charge": -0.86, "hydrogen_bonds_accepted": 1, "angle_from_the_leaving_atom": 125}, {"atoms": "Si2–N4", "group": "NH₂(Si)", "length_ang": 1.839, "bond_order": 0.54, "charge": -0.96, "hydrogen_bonds_accepted": 0, "angle_from_the_leaving_atom": 113}, {"atoms": "Si2–F8", "group": "F", "length_ang": 2.285, "bond_order": 0.18, "charge": -0.66, "hydrogen_bonds_accepted": 1, "angle_from_the_leaving_atom": 82}]}, {"point": "intermediate 1", "what": "an adduct", "molecules": "Si₃H₁₁N₂O₂F + HF + 3 H₂O", "free_energy_at_25_C_kJ_per_mol": {"ωB97M-V": -6.8, "PBE0-D3(BJ)": -0.7, "r²SCAN-D4": -12.0, "LC-ωPBE-D3(BJ)": -1.9, "ωB97M-V in C-PCM": 0.0}, "energy_without_thermal_terms_by_ωB97M-V_kJ_per_mol": -92.1, "note": "It's the same molecule as intermediate 2, but for its conformer and any protons away from the centre, with a like group named as the one that leaves. So no saddle need be crossed between them.", "centre": "Si2", "centre's_charge": 1.84, "centre's_neighbours": [{"atoms": "Si2–N6", "group": "NH(Si), which leaves", "length_ang": 1.724, "bond_order": 0.78, "charge": -1.18, "hydrogen_bonds_accepted": 0}, {"atoms": "Si2–O1", "group": "OH", "length_ang": 1.664, "bond_order": 0.72, "charge": -0.9, "hydrogen_bonds_accepted": 1, "angle_from_the_leaving_atom": 122}, {"atoms": "Si2–O3", "group": "OH", "length_ang": 1.693, "bond_order": 0.65, "charge": -0.87, "hydrogen_bonds_accepted": 1, "angle_from_the_leaving_atom": 123}, {"atoms": "Si2–N4", "group": "NH₂(Si)", "length_ang": 2.03, "bond_order": 0.4, "charge": -0.94, "hydrogen_bonds_accepted": 0, "angle_from_the_leaving_atom": 90}, {"atoms": "Si2–F9", "group": "F", "length_ang": 1.705, "bond_order": 0.49, "charge": -0.63, "hydrogen_bonds_accepted": 0, "angle_from_the_leaving_atom": 91}]}, {"point": "intermediate 2", "what": "an adduct", "molecules": "Si₃H₁₁N₂O₂F + HF + 3 H₂O", "free_energy_at_25_C_kJ_per_mol": {"ωB97M-V": -8.3, "PBE0-D3(BJ)": -1.8, "r²SCAN-D4": -9.6, "LC-ωPBE-D3(BJ)": -3.2, "ωB97M-V in C-PCM": -4.1}, "energy_without_thermal_terms_by_ωB97M-V_kJ_per_mol": -93.2, "note": "It's the same molecule as intermediate 1, but for its conformer and any protons away from the centre, with a like group named as the one that leaves. So no saddle need be crossed between them.", "centre": "Si2", "centre's_charge": 1.85, "centre's_neighbours": [{"atoms": "Si2–N6", "group": "NH₂(Si), which leaves", "length_ang": 1.977, "bond_order": 0.43, "charge": -0.94, "hydrogen_bonds_accepted": 0}, {"atoms": "Si2–O1", "group": "OH", "length_ang": 1.684, "bond_order": 0.68, "charge": -0.88, "hydrogen_bonds_accepted": 1, "angle_from_the_leaving_atom": 87}, {"atoms": "Si2–O3", "group": "OH", "length_ang": 1.687, "bond_order": 0.66, "charge": -0.87, "hydrogen_bonds_accepted": 1, "angle_from_the_leaving_atom": 86}, {"atoms": "Si2–N4", "group": "NH(Si)", "length_ang": 1.724, "bond_order": 0.78, "charge": -1.18, "hydrogen_bonds_accepted": 0, "angle_from_the_leaving_atom": 91}, {"atoms": "Si2–F8", "group": "F", "length_ang": 1.717, "bond_order": 0.49, "charge": -0.63, "hydrogen_bonds_accepted": 0, "angle_from_the_leaving_atom": 177}]}, {"point": "saddle 2", "what": "Between the two ends of its descents, Si2–N6 breaks.", "unstable_mode_per_cm": "132i", "that_mode_mostly_changes": ["Si2–N6"], "free_energy_at_25_C_kJ_per_mol": {"ωB97M-V": -3.3, "PBE0-D3(BJ)": 4.7, "r²SCAN-D4": -9.4, "LC-ωPBE-D3(BJ)": 6.6, "ωB97M-V in C-PCM": -0.5}, "energy_without_thermal_terms_by_ωB97M-V_kJ_per_mol": -71.8, "centre": "Si2", "centre's_charge": 1.91, "centre's_neighbours": [{"atoms": "Si2–N6", "group": "NH₂(Si), which leaves", "length_ang": 2.639, "bond_order": 0.14, "charge": -0.99, "hydrogen_bonds_accepted": 0}, {"atoms": "Si2–O1", "group": "OH", "length_ang": 1.635, "bond_order": 0.76, "charge": -0.89, "hydrogen_bonds_accepted": 1, "angle_from_the_leaving_atom": 82}, {"atoms": "Si2–O3", "group": "OH", "length_ang": 1.654, "bond_order": 0.71, "charge": -0.88, "hydrogen_bonds_accepted": 1, "angle_from_the_leaving_atom": 78}, {"atoms": "Si2–N4", "group": "NH(Si)", "length_ang": 1.704, "bond_order": 0.8, "charge": -1.19, "hydrogen_bonds_accepted": 0, "angle_from_the_leaving_atom": 82}, {"atoms": "Si2–F8", "group": "F", "length_ang": 1.644, "bond_order": 0.57, "charge": -0.6, "hydrogen_bonds_accepted": 0, "angle_from_the_leaving_atom": 179}]}, {"point": "the products' complex", "molecules": "Si₂H₆NO₂F + SiH₆N⁺ + F⁻ + 3 H₂O", "free_energy_at_25_C_kJ_per_mol": {"ωB97M-V": -43.7, "PBE0-D3(BJ)": -41.0, "r²SCAN-D4": -50.6, "LC-ωPBE-D3(BJ)": -38.6, "ωB97M-V in C-PCM": -38.9}, "energy_without_thermal_terms_by_ωB97M-V_kJ_per_mol": -113.6, "centre": "Si2", "centre's_charge": 1.93, "centre's_neighbours": [{"atoms": "Si2–N6", "group": "NH₃(Si), which leaves", "length_ang": 3.793, "bond_order": 0, "charge": -0.79, "hydrogen_bonds_accepted": 0}, {"atoms": "Si2–O1", "group": "OH", "length_ang": 1.629, "bond_order": 0.76, "charge": -0.92, "hydrogen_bonds_accepted": 1}, {"atoms": "Si2–O3", "group": "OH", "length_ang": 1.618, "bond_order": 0.81, "charge": -0.94, "hydrogen_bonds_accepted": 0}, {"atoms": "Si2–N4", "group": "NH(Si)", "length_ang": 1.694, "bond_order": 0.81, "charge": -1.21, "hydrogen_bonds_accepted": 0}, {"atoms": "Si2–F8", "group": "F", "length_ang": 1.628, "bond_order": 0.59, "charge": -0.59, "hydrogen_bonds_accepted": 0}], "imaginary_modes_counted_as_real_per_cm": ["52i"]}], "barrier": {"at_25_C_kJ_per_mol": {"ωB97M-V": 43.5, "PBE0-D3(BJ)": 49.1, "r²SCAN-D4": 46.2, "LC-ωPBE-D3(BJ)": 46.7, "ωB97M-V in C-PCM": 43.8}, "range_over_the_methods_kJ_per_mol": 5.6, "that_range_as_percent_of_ωB97M-V's_barrier": 13, "by_ωB97M-V_it_runs": "from the separate reactants to saddle 1", "its_parts_by_ωB97M-V_kJ_per_mol": {"energy_in_a_vacuum": -16.3, "the_continuum": -12.9, "zero_point_energy": 16.6, "thermal_enthalpy": -0.7, "minus_T_times_entropy": 56.8}, "the_same_rise_by_the_structures'_B3LYP-D4_kJ_per_mol": 44.5}, "rates": [{"celsius": 25, "barrier_by_ωB97M-V_kJ_per_mol": 43.5, "log10_of_the_rate_per_second_with_1_mol_per_L_of_etchant_with_its_parts_together": {"ωB97M-V": 5.2, "PBE0-D3(BJ)": 4.2, "r²SCAN-D4": 4.7, "LC-ωPBE-D3(BJ)": 4.6, "ωB97M-V in C-PCM": 5.1}}, {"celsius": 80, "barrier_by_ωB97M-V_kJ_per_mol": 54.2, "log10_of_the_rate_per_second_with_1_mol_per_L_of_etchant_with_its_parts_together": {"ωB97M-V": 4.8, "PBE0-D3(BJ)": 4.0, "r²SCAN-D4": 4.4, "LC-ωPBE-D3(BJ)": 4.4, "ωB97M-V in C-PCM": 4.8}}], "another_path": {"mechanism": "associative: the centre takes a new group, and the bond breaks afterwards", "points": ["the reactants' complex", {"point": "saddle 3", "what": "Between the two ends of its descents, Si2–F8 forms.", "unstable_mode_per_cm": "88i", "that_mode_mostly_changes": ["Si2–F8"], "free_energy_at_25_C_kJ_per_mol": {"ωB97M-V": 47.8, "PBE0-D3(BJ)": 51.6, "r²SCAN-D4": 44.5, "LC-ωPBE-D3(BJ)": 50.3, "ωB97M-V in C-PCM": 51.6}, "energy_without_thermal_terms_by_ωB97M-V_kJ_per_mol": -27.4, "centre": "Si2", "centre's_charge": 1.85, "centre's_neighbours": [{"atoms": "Si2–N6", "group": "NH₂(Si), which leaves", "length_ang": 1.842, "bond_order": 0.53, "charge": -0.97, "hydrogen_bonds_accepted": 0}, {"atoms": "Si2–O1", "group": "OH", "length_ang": 1.638, "bond_order": 0.77, "charge": -0.9, "hydrogen_bonds_accepted": 0, "angle_from_the_leaving_atom": 109}, {"atoms": "Si2–O3", "group": "OH", "length_ang": 1.639, "bond_order": 0.76, "charge": -0.93, "hydrogen_bonds_accepted": 0, "angle_from_the_leaving_atom": 101}, {"atoms": "Si2–N4", "group": "NH(Si)", "length_ang": 1.691, "bond_order": 0.83, "charge": -1.19, "hydrogen_bonds_accepted": 0, "angle_from_the_leaving_atom": 112}, {"atoms": "Si2–F8", "group": "F", "length_ang": 2.448, "bond_order": 0.12, "charge": -0.69, "hydrogen_bonds_accepted": 1, "angle_from_the_leaving_atom": 74}]}, "intermediate 2", "saddle 2", "the products' complex"], "barrier_at_25_C_kJ_per_mol": {"ωB97M-V": 47.8, "PBE0-D3(BJ)": 51.6, "r²SCAN-D4": 44.5, "LC-ωPBE-D3(BJ)": 50.3, "ωB97M-V in C-PCM": 51.6}}, "net_reaction": {"about": "That bond's reaction with the neutral reagent, between separate molecules in the continuum with no explicit water, each at 1 mol/L but for water, which is pure. Against eight measured equilibria, ωB97M-V's net reactions are 28 kJ/mol (109%) too favourable for the four in which HF replaces a borate's OH, and 6 (47%) off on average for the rest. Against the NBS tables (Wagman et al., J. Phys. Chem. Ref. Data 11, Suppl. 2, 1982), ωB97M-V in SMD hydrates a lone HF 14 kJ/mol (43%) too weakly, and a water 4 kJ/mol (16%) too strongly, which by itself makes the side with HF too high.", "smiles": "F + O[Si](O)(N[SiH3])N[SiH3] >> N[SiH3] + O[Si](O)(F)N[SiH3]", "free_energy_at_25_C_kJ_per_mol": {"ωB97M-V": -71.8, "PBE0-D3(BJ)": -67.1, "r²SCAN-D4": -76.9, "LC-ωPBE-D3(BJ)": -65.3, "CCSD(T)": -71.8, "ωB97M-V in C-PCM": -73.4}, "energy_without_thermal_terms_by_ωB97M-V_kJ_per_mol": -66.3}, "other_saddles_or_held_points": {"about": "These are the structures' own B3LYP-D4 energies, with no thermal terms, above the reactants' complex. None is on the paths above.", "list": [{"between": ["intermediate 2", "an adduct"], "is_a_saddle": true, "energy_kJ_per_mol": 6.8, "changing_bonds_ang": ["N–H 1.27", "F–H 1.17"]}, {"between": ["the products' complex", "an adduct"], "is_a_saddle": false, "energy_kJ_per_mol": 11.1, "changing_bonds_ang": ["Si–N 3.42"]}, {"between": ["intermediate 2", "an adduct"], "is_a_saddle": true, "energy_kJ_per_mol": 13.4, "changing_bonds_ang": ["O–H 1.28", "F–H 1.37", "O–H 1.15", "O–H 1.06"]}, {"between": ["the products' complex", "an adduct"], "is_a_saddle": true, "energy_kJ_per_mol": 22.2, "changing_bonds_ang": ["O–H 1.49", "Si–N 2.45", "O–H 1.04", "O–H 1.11", "O–H 1.34", "O–H 1.02"]}]}, "starts_in_the_search": 8523, "series": ["Si(OH)–NHSiH₃, with OH or NHSiH₃ on the centre, in which what changes is the number of NHSiH₃ groups on the centre", "Si(NHSiH₃)(OH)₂–NHSiH₃ with each etchant"], "structures_ang": {"the separate cluster": ["O 1.106 1.674 -1.715", "Si 0.167 0.816 -0.665", "O -0.962 1.800 0.033", "N 0.983 0.200 0.704", "Si 0.586 0.372 2.384", "N -0.464 -0.460 -1.607", "Si -0.858 -2.058 -1.063", "H 1.444 2.533 -1.421", "H -1.684 2.144 -0.513", "H 1.817 -0.357 0.514", "H -0.804 -0.066 2.664", "H 0.715 1.774 2.861", "H 1.528 -0.479 3.150", "H -0.614 -0.278 -2.601", "H -1.700 -2.701 -2.101", "H 0.344 -2.906 -0.843", "H -1.604 -2.008 0.219"], "the reactants' complex": ["O -1.668 0.679 -0.877", "Si -1.121 0.312 0.597", "O -1.800 -0.952 1.335", "N -1.211 1.653 1.630", "Si -0.999 3.338 1.251", "N 0.652 -0.106 0.370", "Si 1.730 0.003 1.834", "F -0.356 0.345 -3.069", "F 0.323 -1.836 -3.402", "O 1.622 1.542 -1.701", "O -1.462 -3.388 0.376", "O 0.833 -2.641 -0.894", "H -1.176 0.508 -1.729", "H -1.702 -1.887 0.986", "H -1.440 1.445 2.604", "H -0.181 3.429 0.018", "H -0.302 4.004 2.377", "H -2.289 4.038 1.018", "H 1.053 0.535 -0.369", "H 2.922 -0.813 1.530", "H 0.973 -0.535 2.979", "H 2.064 1.428 2.003", "H 0.942 1.208 -2.333", "H 0.740 -1.062 -0.060", "H 1.354 2.453 -1.502", "H 0.009 -0.837 -3.264", "H -0.601 -3.262 -0.094", "H -1.282 -4.040 1.071", "H 0.703 -2.434 -1.849", "H 1.670 -3.126 -0.834"], "saddle 1": ["O 1.115 0.637 -0.650", "Si -0.477 0.440 -0.284", "O -0.729 1.564 0.895", "N -0.449 -1.250 0.439", "Si -0.435 -2.625 -0.759", "N -1.139 0.487 -1.846", "Si -0.299 0.809 -3.333", "F -2.661 0.082 0.282", "F -4.427 -1.044 -0.772", "O 1.192 2.766 2.493", "O 1.877 -1.573 1.961", "O 2.861 0.927 1.434", "H 1.787 0.749 0.063", "H -1.639 1.557 1.236", "H 0.401 -1.352 1.060", "H -1.764 -2.666 -1.391", "H 0.646 -2.336 -1.717", "H -0.162 -3.843 0.029", "H -2.149 0.384 -1.921", "H 0.733 -0.215 -3.627", "H 0.361 2.139 -3.337", "H -1.322 0.782 -4.408", "H -3.656 -0.562 -0.321", "H -1.270 -1.349 1.053", "H 0.955 2.625 3.422", "H 0.443 2.387 1.977", "H 2.324 -0.697 1.878", "H 1.719 -1.692 2.910", "H 2.388 1.652 1.920", "H 3.777 1.217 1.313"], "intermediate 1": ["O -0.305 -1.260 -0.883", "Si 0.891 -0.328 -0.198", "O 0.727 -0.033 1.461", "N -0.235 1.352 -0.372", "Si 0.253 2.752 0.658", "N 2.125 0.401 -1.155", "Si 3.692 -0.263 -1.475", "F -3.034 0.826 0.715", "F 1.864 -1.700 0.082", "O -1.699 -2.860 0.887", "O -1.855 -0.546 2.240", "O -2.746 -0.359 -1.740", "H -1.134 -0.864 -1.244", "H 1.283 -0.599 2.017", "H -0.283 1.624 -1.362", "H 1.720 2.761 0.801", "H -0.437 2.616 1.954", "H -0.195 3.983 -0.034", "H -2.520 0.196 1.434", "H 3.651 -1.548 -2.219", "H 4.492 -0.482 -0.242", "H 4.410 0.730 -2.317", "H -1.209 1.124 -0.123", "H 1.951 1.297 -1.606", "H -1.120 -2.426 0.215", "H -1.145 -3.538 1.303", "H -0.909 -0.280 2.108", "H -1.885 -1.468 1.854", "H -3.046 0.033 -0.892", "H -3.305 -1.141 -1.869"], "intermediate 2": ["O 1.185 -0.543 1.403", "Si 0.159 0.735 1.018", "O 0.310 1.381 -0.533", "N -1.083 1.237 2.102", "Si -0.994 2.546 3.232", "N -1.041 -0.597 0.185", "Si -2.291 0.016 -0.967", "F 1.239 1.899 1.672", "F 0.287 -1.335 -3.912", "O 2.424 -1.942 -0.610", "O 1.688 -0.055 -2.435", "O -0.048 -2.867 -1.520", "H 2.053 -1.491 0.187", "H 0.788 2.224 -0.561", "H -1.972 0.740 2.110", "H -0.724 3.854 2.583", "H -2.324 2.627 3.893", "H 0.029 2.348 4.290", "H -1.487 -1.135 0.939", "H -3.381 -0.986 -0.995", "H -2.800 1.307 -0.469", "H -1.668 0.136 -2.295", "H 0.883 -2.743 -1.238", "H -0.497 -1.316 -0.329", "H 3.293 -2.286 -0.356", "H 1.924 -0.276 1.971", "H 0.878 -0.758 -3.293", "H 1.139 0.486 -1.815", "H 2.107 -0.732 -1.846", "H -0.074 -2.470 -2.411"], "saddle 2": ["O 0.527 -1.079 0.602", "Si -0.961 -0.415 0.740", "O -1.729 -0.278 -0.718", "N -1.318 0.734 1.947", "Si -2.034 0.467 3.510", "N 0.265 1.651 -0.352", "Si 1.508 2.445 0.591", "F -1.721 -1.713 1.404", "F 2.549 -0.140 -0.872", "O 0.676 -3.327 -1.066", "O 1.693 -1.411 -2.658", "O -0.593 -0.179 -3.233", "H 1.283 -4.011 -0.742", "H -2.641 -0.606 -0.762", "H -1.160 1.714 1.722", "H -1.973 1.758 4.238", "H -3.453 0.033 3.429", "H -1.290 -0.567 4.271", "H -0.517 2.256 -0.610", "H 2.537 3.120 -0.240", "H 0.812 3.461 1.420", "H 2.177 1.475 1.485", "H -0.487 0.755 -3.472", "H 0.602 1.208 -1.209", "H 0.606 -2.673 -0.336", "H 1.269 -0.622 0.142", "H 2.176 -0.728 -1.749", "H 1.361 -2.225 -2.186", "H 0.861 -0.931 -2.947", "H -1.027 -0.171 -2.348"], "the products' complex": ["O -1.266 0.680 0.349", "Si -0.213 1.868 0.715", "O 0.951 1.442 1.756", "N -1.058 3.236 1.245", "Si -2.778 3.478 1.342", "N -0.209 -1.038 -1.724", "Si 1.152 -0.346 -2.728", "F 0.509 2.184 -0.709", "F 0.718 -2.511 0.268", "O 2.442 -3.778 -1.316", "O -1.200 -1.527 1.765", "O 2.392 -0.708 1.189", "H -1.322 -0.134 0.941", "H -0.903 -1.544 -2.290", "H -0.494 4.032 1.549", "H -3.415 2.539 2.300", "H -2.998 4.870 1.801", "H -3.431 3.283 0.023", "H 0.152 -1.712 -0.981", "H 2.204 0.037 -1.775", "H 1.569 -1.443 -3.621", "H 0.591 0.796 -3.472", "H -0.728 -0.318 -1.179", "H 1.518 0.640 1.554", "H 1.918 -4.102 -2.063", "H 1.786 -3.346 -0.718", "H -1.992 -2.083 1.703", "H -0.500 -1.999 1.239", "H 1.782 -1.423 0.864", "H 2.823 -1.075 1.975"], "saddle 3": ["O -1.864 -0.168 -0.583", "Si -0.985 0.343 0.701", "O -1.394 -0.674 1.920", "N -1.141 1.896 1.353", "Si -0.797 3.473 0.706", "N 0.781 -0.105 0.434", "Si 1.840 -0.288 1.905", "F -0.205 1.783 -1.118", "F -0.107 -1.566 -3.292", "O 0.470 0.749 -3.294", "O -1.151 -3.249 1.113", "O 0.633 -2.583 -0.909", "H -1.704 0.360 -1.383", "H -1.360 -1.644 1.710", "H -1.485 1.902 2.314", "H 0.634 3.739 0.430", "H -1.167 4.382 1.833", "H -1.641 3.888 -0.437", "H 1.148 0.609 -0.214", "H 3.232 -0.173 1.426", "H 1.558 -1.625 2.457", "H 1.489 0.796 2.839", "H 0.220 1.194 -2.411", "H 0.810 -1.010 -0.104", "H 1.428 0.860 -3.397", "H 0.157 -0.547 -3.285", "H -0.514 -3.135 0.370", "H -0.689 -3.807 1.757", "H 0.354 -2.307 -1.813", "H 1.449 -3.094 -1.027"]}, "run_times": ["search by a learned potential (OrbMol-v2) plus a model of solvation (30 atoms): 1,029 s on 32 vCPUs (AMD EPYC).", "convergence of saddles, with the descents to their ends, by B3LYP-D4 in C-PCM water, in PySCF, 7 runs (30 atoms): 391 to 958 s each on 16 vCPUs (AMD EPYC, Intel Xeon).", "relaxation of the lowest candidates by B3LYP-D4 in C-PCM water, in PySCF, 4 runs (30 atoms): 358 to 779 s each on 16 vCPUs (AMD EPYC, Intel Xeon).", "vibrations by B3LYP-D4 in C-PCM water, in PySCF, 7 runs (30 atoms): 629 to 770 s each on 32 vCPUs (AMD EPYC, Intel Xeon).", "def2-TZVPD single points in PySCF, in four functionals in SMD water, and in ωB97M-V also in C-PCM and a vacuum, 11 runs (30 atoms): 554 to 802 s each on 8 vCPUs (AMD EPYC, Intel Xeon).", "search by a learned potential (OrbMol-v2) plus a model of solvation, 3 runs (12 to 17 atoms): 90 to 182 s each on 16 vCPUs (AMD EPYC, Intel Xeon).", "relaxation of the lowest candidates by B3LYP-D4 in C-PCM water, in PySCF (17 atoms): 159 s on 8 vCPUs (Intel Xeon).", "vibrations by B3LYP-D4 in C-PCM water, in PySCF (17 atoms): 153 s on 16 vCPUs (AMD EPYC).", "relaxation of the lowest candidates by B3LYP-D4 in C-PCM water, in PySCF, 4 runs (2 to 13 atoms): 12 to 185 s each on 4 vCPUs (AMD EPYC).", "vibrations by B3LYP-D4 in C-PCM water, in PySCF, 4 runs (2 to 13 atoms): 7 to 370 s each on 4 vCPUs (AMD EPYC).", "search by a learned potential (OrbMol-v2) plus a model of solvation, 2 runs (2 to 7 atoms): 11 to 22 s each on 4 vCPUs (AMD EPYC).", "def2-TZVPD single points in PySCF, in four functionals in SMD water, and in ωB97M-V also in C-PCM and a vacuum, 5 runs (2 to 17 atoms): 11 to 229 s each on 4 vCPUs (AMD EPYC)."]}